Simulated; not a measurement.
{"material": "I4/mcm Cr₅B₃(112) on Pnma TiSi(001)", "family": "joints between two conductors", "design": {"substrate": "TiSi", "film": "Cr5B3", "fit": 1}, "method": "One abrupt interface between two stoichiometric slabs in vacuum, at 0 K, with the film strained to the substrate. Indices are on the axes of each space group's standard setting. Each crystal was relaxed beforehand in r²SCAN+rVV10 in VASP. The learned potential PET-MAD ranked its faces and endings, and with D3 chose the arrangement, and but for magnetic metals and some other magnets set the film's thinning and inner displacements and each slab's far face, which DFT holds as they are. r²SCAN+rVV10 in our DFT code (PAW, 480 eV, dipole correction) relaxed up to 6 Å on each side of the interface, and the same atoms of each slab alone, for up to three pairs of endings. The values are those of the pair with the highest work of separation less the cost of its two cuts, which is the potential's less what the bare slabs gain in DFT.", "check_against_measurements": {"summary": "The works were compared with published values for 30 pairs. The 6 pairs of solid elements, whose values rest on estimated surface energies, were 0.27 J/m² off (root mean square), but the 24 of a metal on a carbide, nitride or boride, mostly measured as liquid drops and then raised by 28% (the median by which the solid metals' calculated surface energies exceed their liquids' measured surface tensions), were 1.3 J/m² too high on average, and their differences hardly beat predicting none (1.15 against 1.26 J/m²). The work functions of 41 faces, nearly all of elements, were 0.31 eV off, and 0.11 eV too low on average. Works between other compounds, and the distance, are unchecked. About a fifth of the library was added after this comparison: most of its magnets, ordered alloys and semimetals, every crystal of over 24 atoms, and those with Pr, Nd or a noble gas.", "properties": {"work of separation": {"bar": "missed, with an error in a change of 1.18 J/m², against a bar of 0.45 and 1.44 for predicting no change", "least_change_taken_as_resolved": "1.45 J/m²"}, "contact potential": {"bar": "missed, with an error in a change of 0.41 eV, against a bar of 0.30 and 0.82 for predicting no change", "least_change_taken_as_resolved": "0.45 eV"}}}, "warnings": ["Nothing tests how far the two crystals would react in time, or whether this interface could be grown. Other faces, endings or oxygen contents can give very different values."], "substrate": {"formula": "TiSi", "space_group": "Pnma", "lattice_lengths_A": [6.5, 3.627, 4.988], "face": "(001)", "cells_in_the_ending": 1, "outer_planes_before_relaxing": "TiSi, TiSi at 1.2 Å, TiSi at 2.5 Å", "on_the_relaxed_bare_face": "each element's outermost atom lies at a depth of 0.0 Å for Si and 0.1 Å for Ti", "bare_work_function_eV": 3.99}, "film": {"formula": "Cr5B3", "space_group": "I4/mcm", "lattice_lengths_A": [5.404, 5.404, 9.836], "face": "(112)", "cells_in_the_ending": 1, "outer_planes_before_relaxing": "Cr₂, Cr₃ at 0.6 Å, B at 0.8 Å, CrB₄ at 1.5 Å", "on_the_relaxed_bare_face": "each element's outermost atom lies at a depth of 0.0 Å for Cr and 0.4 Å for B", "note": "The lattice lengths are the unstrained crystal's, and the bare levels the strained film's.", "bare_work_function_eV": 3.93}, "fit": "2 cells of Cr₅B₃(112) on 4 of TiSi(001), with [1-10] along [1-10], in 94.3 Å² and 208 atoms; the film is strained by +2.2% and −3.1% in the plane and +0.5% along its normal", "values": {"work_of_separation_J_per_m2": 4.36, "shortest_distance_across_A": 2.17, "contact_potential_eV": -0.05}, "standard_errors": {"work_of_separation_J_per_m2": 0.04, "contact_potential_eV": 0.54, "shortest_distance_across_A": 0.11}, "definitions": {"work_of_separation_J_per_m2": "The energy to part the interface into two relaxed slabs, with the film still strained.", "shortest_distance_across_A": "The shortest distance between an atom of the substrate and one of the film.", "contact_potential_eV": "The film's work function less the substrate's, on the bare faces that join.", "standard_errors": "Rough allowances for tied endings, a field in a slab, charge in r²SCAN's bands or a semimetal's gap on the k-mesh. They aren't statistical, and leave out the method's own error."}, "search": ["the learned potential PET-MAD, with D3's dispersion, relaxed 48 placings of 3 pairs of endings, and has a work of separation of 4.62 J/m² for this one", "TiSi ends, before relaxing and in one cell of its face, in TiSi, TiSi at 1.2 Å, TiSi at 2.5 Å", "Cr₅B₃ ends, before relaxing and in one cell of its face, in Cr₂, Cr₃ at 0.6 Å, B at 0.8 Å, CrB₄ at 1.5 Å"], "other_endings": ["in the same DFT with Cr₅B₃ ending in Cr₂B, Cr at 0.4 Å, Cr₂ at 0.8 Å, Cr₃ at 1.3 Å, which ranks 0.01 J/m² behind: contact potential +1.03 eV and work of separation 4.27 J/m², with a bare work function of 5.02 eV for Cr₅B₃ and B–Si nearest across (its joined cell's furthest atom, of Si, moved 1.85 Å; less sure, for a rearranged joined cell)", "in the same DFT with Cr₅B₃ ending in CrB₄, Cr at 0.3 Å, Cr₂B at 1.0 Å, Cr at 1.3 Å, which ranks 0.73 J/m² behind: contact potential +1.22 eV and work of separation 3.55 J/m², with a bare work function of 5.21 eV for Cr₅B₃ and B–Si nearest across (its joined cell's furthest atom, of Ti, moved 0.82 Å)", "another pair of endings ties with the first, in this ranking or in the potential's alone, so its values could have come first"], "bonding": "shortest distance across 2.17 Å (B–Si, the film's atom first); contacts within 1.17 times their covalent radii and 0.7 Å of both atoms' shortest: B–Si 2.1 per nm² at 2.17–2.22 Å, B–Ti 5.3 per nm² at 2.21–2.69 Å, Cr–Si 21.2 per nm² at 2.29–2.91 Å, Cr–Ti 21.2 per nm² at 2.42–3.09 Å", "structure": {"cell_A": [[3.627, 6.5, 0.0], [-10.881, 6.5, 0.0], [0.0, 0.0, 38.4]], "symbols": "Ti Si Si Ti Ti Si Si Ti Ti Si Si Ti Ti Si Si Ti Ti Si Si Ti Ti Si Si Ti Ti Si Si Ti Ti Si Si Ti Ti Si Si Ti Ti Si Si Ti Ti Si Si Ti Ti Si Si Ti Ti Si Si Ti Ti Si Si Ti Ti Si Si Ti Ti Si Si Ti Ti Si Si Ti Ti Si Si Ti Ti Si Si Ti Ti Si Si Ti Cr Cr Cr B Cr B B B B Cr B Cr Cr Cr Cr Cr Cr Cr Cr B Cr B B B B Cr B Cr Cr Cr Cr Cr Cr Cr Cr B Cr B B B B Cr B Cr Cr Cr Cr Cr Cr Cr Cr B Cr B B B B Cr B Cr Cr Cr Cr Cr Cr Cr Cr B Cr B B B B Cr B Cr Cr Cr Cr Cr Cr Cr Cr B Cr B B B B Cr B Cr Cr Cr Cr Cr Cr Cr Cr B Cr B B B B Cr B Cr Cr Cr Cr Cr Cr Cr Cr B Cr B B B B Cr B Cr Cr Cr Cr Cr", "substrate_atoms": 80, "positions_from_the_learned_potential_A": [[-6.35, 8.41, 7.54], [-4.53, 6.72, 7.44], [-4.54, 10.05, 8.37], [-6.35, 11.88, 8.6], [-4.54, 7.66, 9.89], [-6.35, 9.48, 9.93], [-9.97, 6.21, 11.0], [-4.53, 10.9, 11.05], [-6.35, 8.61, 12.34], [-4.53, 6.79, 12.42], [-4.53, 10.04, 13.47], [-6.35, 11.84, 13.55], [-4.55, 7.66, 14.86], [-6.36, 9.45, 14.92], [-10.04, 6.17, 15.97], [-4.54, 10.78, 16.19], [-6.39, 8.55, 17.33], [-4.52, 7.0, 18.11], [-4.17, 9.56, 18.99], [-6.62, 12.39, 18.8], [-2.72, 8.41, 7.54], [-0.91, 6.72, 7.44], [-4.54, 3.55, 8.37], [-6.35, 5.38, 8.6], [-0.91, 7.66, 9.89], [-2.72, 9.48, 9.93], [-6.35, 6.21, 11.0], [-4.53, 4.4, 11.05], [-2.72, 8.61, 12.34], [-0.91, 6.79, 12.42], [-4.53, 3.54, 13.47], [-6.35, 5.35, 13.58], [-0.91, 7.66, 14.79], [-2.73, 9.47, 14.91], [-6.27, 6.18, 16.04], [-4.54, 4.34, 16.13], [-2.62, 8.54, 17.28], [-0.85, 6.77, 17.22], [-4.79, 3.36, 18.93], [-6.52, 5.34, 18.65], [0.9, 1.91, 7.54], [-8.16, 6.72, 7.44], [-8.16, 10.05, 8.37], [0.9, 5.38, 8.6], [-8.16, 7.66, 9.89], [0.91, 2.98, 9.93], [0.91, 6.21, 11.0], [-8.16, 10.9, 11.05], [0.91, 2.11, 12.34], [-8.16, 6.79, 12.42], [-8.16, 10.04, 13.47], [0.91, 5.33, 13.51], [-8.16, 7.59, 14.82], [0.92, 2.95, 14.85], [0.96, 6.24, 15.85], [-8.18, 10.86, 16.05], [1.02, 2.03, 17.19], [-8.19, 6.67, 17.28], [-8.24, 9.87, 18.48], [0.96, 5.42, 18.42], [-2.72, 1.91, 7.54], [2.72, 6.72, 7.44], [-0.91, 3.55, 8.37], [-2.72, 5.38, 8.6], [-0.91, 1.16, 9.89], [-2.72, 2.98, 9.93], [-2.72, 6.21, 11.0], [-0.91, 4.4, 11.05], [-2.72, 2.11, 12.34], [2.72, 6.79, 12.42], [-0.91, 3.54, 13.47], [-2.72, 5.34, 13.52], [-0.89, 1.18, 14.78], [-2.73, 2.98, 14.9], [-2.78, 6.22, 15.91], [-0.87, 4.43, 15.93], [-2.87, 2.23, 17.36], [2.63, 7.01, 17.34], [-0.74, 3.37, 18.29], [-2.57, 5.3, 18.27], [-7.53, 4.55, 30.96], [-3.58, 3.59, 30.9], [-1.14, 7.97, 30.9], [-5.65, 3.39, 30.88], [-5.1, 7.42, 30.02], [-5.33, 9.66, 30.11], [-7.09, 6.5, 30.09], [-3.0, 7.13, 30.25], [-3.85, 5.66, 30.24], [-1.76, 5.41, 29.94], [-4.81, 2.9, 29.41], [-3.3, 9.08, 29.43], [-5.63, 4.92, 29.42], [-8.29, 4.99, 29.05], [-3.33, 4.19, 28.68], [-1.52, 7.43, 28.69], [-3.73, 6.59, 28.24], [-5.23, 8.98, 28.0], [-6.46, 6.75, 28.0], [-1.89, 5.49, 27.84], [-4.92, 2.97, 27.29], [-5.04, 5.2, 27.19], [-3.22, 8.46, 27.18], [-8.24, 5.98, 27.14], [-5.48, 10.94, 27.14], [-6.98, 4.2, 27.0], [-6.39, 8.18, 26.42], [-3.06, 4.69, 26.25], [-1.82, 6.92, 26.26], [-4.54, 7.08, 26.04], [-4.94, 9.48, 25.63], [-6.76, 6.23, 25.63], [-8.97, 5.39, 25.22], [-5.02, 4.52, 25.01], [-2.63, 8.79, 25.01], [-7.12, 4.28, 24.83], [-6.52, 8.26, 24.26], [-1.21, 7.25, 24.14], [-3.03, 4.01, 24.14], [-4.41, 8.02, 24.11], [-5.28, 6.48, 24.11], [-3.15, 6.25, 23.97], [-6.19, 3.73, 23.39], [-4.65, 9.99, 23.22], [-7.05, 5.72, 23.19], [-4.36, 2.63, 23.06], [-4.73, 5.03, 22.62], [-2.95, 8.29, 22.58], [-5.15, 7.42, 22.18], [-1.18, 6.59, 22.0], [-2.43, 4.34, 22.04], [-3.28, 6.33, 21.79], [-6.33, 3.84, 21.22], [-6.49, 6.06, 20.97], [-4.6, 9.28, 21.12], [-4.21, 3.57, 21.11], [-1.45, 8.56, 21.09], [-8.39, 5.04, 20.9], [-2.31, 5.76, 20.4], [-4.44, 5.52, 20.21], [-3.14, 7.73, 20.17], [-5.94, 7.94, 20.0], [-6.26, 10.21, 19.65], [-8.08, 7.26, 19.49], [-2.09, 1.3, 30.96], [-9.02, 6.84, 30.9], [-6.58, 11.22, 30.9], [-0.21, 0.14, 30.88], [0.34, 4.17, 30.02], [0.11, 6.41, 30.11], [-1.65, 3.25, 30.09], [-8.44, 10.38, 30.25], [-9.29, 8.91, 30.24], [-7.2, 8.66, 29.94], [-10.26, 6.15, 29.41], [2.14, 5.83, 29.43], [-0.19, 1.67, 29.42], [-2.85, 1.74, 29.05], [-8.77, 7.44, 28.68], [-6.96, 10.68, 28.69], [1.71, 3.34, 28.24], [0.21, 5.73, 28.0], [-1.02, 3.5, 28.0], [-7.33, 8.74, 27.84], [-10.36, 6.22, 27.29], [0.4, 1.95, 27.19], [2.22, 5.21, 27.18], [-2.8, 2.73, 27.14], [-0.04, 7.69, 27.14], [-1.54, 0.95, 27.0], [-0.95, 4.93, 26.42], [-8.5, 7.94, 26.25], [-7.26, 10.17, 26.26], [0.9, 3.83, 26.04], [0.5, 6.23, 25.63], [-1.32, 2.98, 25.63], [-3.53, 2.14, 25.22], [0.42, 1.27, 25.01], [2.82, 5.54, 25.01], [-1.68, 1.03, 24.83], [-1.08, 5.02, 24.28], [-6.65, 10.52, 24.11], [-8.46, 7.25, 24.12], [1.04, 4.77, 24.14], [0.18, 3.22, 24.13], [-8.59, 9.48, 23.99], [-0.73, 0.47, 23.41], [0.78, 6.72, 23.25], [-1.6, 2.47, 23.29], [-9.74, 5.89, 22.97], [0.68, 1.77, 22.57], [2.58, 5.01, 22.68], [0.29, 4.22, 22.25], [-6.62, 9.82, 22.0], [-7.88, 7.59, 21.95], [-8.77, 9.57, 21.84], [-0.9, 0.54, 21.28], [-0.99, 2.75, 21.24], [0.76, 6.14, 20.93], [-9.66, 6.85, 20.93], [-6.86, 11.82, 21.03], [-2.96, 1.78, 21.27], [-7.85, 9.1, 20.43], [0.89, 2.4, 20.11], [2.2, 4.59, 20.43], [-0.58, 4.68, 20.25], [-0.78, 7.26, 19.54], [-2.59, 3.43, 19.77]], "relaxed_positions_A": [[-6.35, 8.41, 7.54], [-4.53, 6.72, 7.44], [-4.54, 10.05, 8.37], [-6.35, 11.88, 8.6], [-4.54, 7.66, 9.89], [-6.35, 9.48, 9.93], [-9.97, 6.21, 11.0], [-4.53, 10.9, 11.05], [-6.35, 8.61, 12.34], [-4.53, 6.79, 12.42], [-4.53, 10.04, 13.47], [-6.34, 11.85, 13.56], [-4.56, 7.65, 14.84], [-6.35, 9.46, 14.94], [-10.02, 6.17, 16.0], [-4.53, 10.82, 16.14], [-6.35, 8.57, 17.36], [-4.53, 7.03, 18.27], [-4.17, 9.57, 19.06], [-6.61, 12.38, 18.84], [-2.72, 8.41, 7.54], [-0.91, 6.72, 7.44], [-4.54, 3.55, 8.37], [-6.35, 5.38, 8.6], [-0.91, 7.66, 9.89], [-2.72, 9.48, 9.93], [-6.35, 6.21, 11.0], [-4.53, 4.4, 11.05], [-2.72, 8.61, 12.34], [-0.91, 6.79, 12.42], [-4.53, 3.54, 13.47], [-6.35, 5.36, 13.59], [-0.91, 7.66, 14.8], [-2.73, 9.46, 14.92], [-6.26, 6.19, 16.09], [-4.53, 4.34, 16.07], [-2.64, 8.55, 17.33], [-0.85, 6.8, 17.27], [-4.67, 3.51, 18.71], [-6.51, 5.35, 18.7], [0.9, 1.91, 7.54], [-8.16, 6.72, 7.44], [-8.16, 10.05, 8.37], [0.9, 5.38, 8.6], [-8.16, 7.66, 9.89], [0.91, 2.98, 9.93], [0.91, 6.21, 11.0], [-8.16, 10.9, 11.05], [0.91, 2.11, 12.34], [-8.16, 6.79, 12.42], [-8.16, 10.04, 13.47], [0.91, 5.34, 13.53], [-8.15, 7.6, 14.84], [0.92, 2.96, 14.88], [0.95, 6.25, 15.88], [-8.19, 10.88, 16.05], [1.04, 2.07, 17.22], [-8.18, 6.68, 17.33], [-8.21, 9.91, 18.52], [0.95, 5.42, 18.46], [-2.72, 1.91, 7.54], [2.72, 6.72, 7.44], [-0.91, 3.55, 8.37], [-2.72, 5.38, 8.6], [-0.91, 1.16, 9.89], [-2.72, 2.98, 9.93], [-2.72, 6.21, 11.0], [-0.91, 4.4, 11.05], [-2.72, 2.11, 12.34], [2.72, 6.79, 12.42], [-0.91, 3.54, 13.47], [-2.72, 5.35, 13.54], [-0.88, 1.16, 14.79], [-2.71, 2.97, 14.91], [-2.78, 6.24, 15.95], [-0.87, 4.44, 15.97], [-2.84, 2.24, 17.36], [2.65, 7.0, 17.38], [-0.73, 3.35, 18.38], [-2.57, 5.32, 18.31], [-7.57, 4.56, 31.06], [-3.62, 3.6, 31.01], [-1.18, 7.98, 31.0], [-5.69, 3.4, 30.98], [-5.14, 7.43, 30.13], [-5.37, 9.67, 30.21], [-7.13, 6.51, 30.2], [-3.04, 7.14, 30.36], [-3.89, 5.67, 30.35], [-1.8, 5.42, 30.05], [-4.85, 2.91, 29.52], [-3.34, 9.09, 29.53], [-5.67, 4.93, 29.53], [-8.33, 5.0, 29.16], [-3.37, 4.2, 28.79], [-1.56, 7.44, 28.79], [-3.77, 6.6, 28.35], [-5.27, 8.99, 28.11], [-6.5, 6.76, 28.1], [-1.93, 5.5, 27.94], [-4.96, 2.98, 27.4], [-5.08, 5.21, 27.29], [-3.26, 8.47, 27.28], [-8.28, 5.99, 27.24], [-5.52, 10.95, 27.24], [-7.02, 4.21, 27.1], [-6.43, 8.19, 26.53], [-3.09, 4.7, 26.36], [-1.86, 6.93, 26.36], [-4.58, 7.09, 26.15], [-4.98, 9.49, 25.74], [-6.8, 6.24, 25.74], [-9.01, 5.4, 25.33], [-5.06, 4.53, 25.12], [-2.66, 8.8, 25.12], [-7.16, 4.29, 24.94], [-6.56, 8.26, 24.35], [-1.24, 7.25, 24.23], [-3.06, 4.01, 24.24], [-4.44, 8.03, 24.22], [-5.31, 6.49, 24.22], [-3.19, 6.26, 24.07], [-6.22, 3.73, 23.5], [-4.68, 9.98, 23.33], [-7.06, 5.71, 23.3], [-4.38, 2.63, 23.13], [-4.76, 5.02, 22.7], [-2.96, 8.28, 22.69], [-5.18, 7.42, 22.29], [-1.22, 6.58, 22.09], [-2.47, 4.35, 22.12], [-3.31, 6.32, 21.87], [-6.36, 3.82, 21.35], [-6.48, 6.03, 21.09], [-4.62, 9.28, 21.21], [-4.25, 3.55, 21.15], [-1.47, 8.55, 21.16], [-8.41, 5.04, 21.0], [-2.33, 5.76, 20.46], [-4.44, 5.45, 20.31], [-3.14, 7.72, 20.27], [-5.93, 7.91, 20.11], [-6.26, 10.18, 19.8], [-8.09, 7.26, 19.55], [-2.13, 1.31, 31.06], [-9.06, 6.85, 31.01], [-6.62, 11.23, 31.0], [-0.25, 0.15, 30.98], [0.3, 4.18, 30.13], [0.07, 6.42, 30.21], [-1.69, 3.26, 30.2], [-8.48, 10.39, 30.36], [-9.33, 8.92, 30.35], [-7.24, 8.67, 30.05], [-10.29, 6.16, 29.52], [2.1, 5.84, 29.53], [-0.23, 1.68, 29.53], [-2.89, 1.75, 29.16], [-8.81, 7.45, 28.79], [-7.0, 10.69, 28.79], [1.67, 3.35, 28.35], [0.17, 5.74, 28.11], [-1.06, 3.51, 28.1], [-7.37, 8.75, 27.94], [-10.4, 6.23, 27.4], [0.36, 1.96, 27.29], [2.18, 5.22, 27.28], [-2.84, 2.74, 27.24], [-0.08, 7.7, 27.24], [-1.58, 0.96, 27.1], [-0.99, 4.94, 26.53], [-8.54, 7.95, 26.36], [-7.3, 10.18, 26.36], [0.86, 3.84, 26.15], [0.46, 6.24, 25.74], [-1.35, 2.99, 25.74], [-3.57, 2.15, 25.33], [0.38, 1.28, 25.12], [2.78, 5.55, 25.12], [-1.72, 1.04, 24.94], [-1.12, 5.02, 24.37], [-6.68, 10.52, 24.22], [-8.49, 7.24, 24.2], [1.01, 4.77, 24.24], [0.15, 3.23, 24.23], [-8.62, 9.48, 24.09], [-0.76, 0.47, 23.52], [0.76, 6.73, 23.36], [-1.63, 2.47, 23.4], [-9.76, 5.88, 23.05], [0.66, 1.76, 22.66], [2.56, 5.0, 22.77], [0.27, 4.2, 22.34], [-6.67, 9.83, 22.1], [-7.91, 7.59, 22.04], [-8.79, 9.57, 21.92], [-0.91, 0.54, 21.4], [-1.01, 2.74, 21.31], [0.77, 6.15, 21.04], [-9.68, 6.85, 20.97], [-6.88, 11.82, 21.1], [-3.0, 1.79, 21.31], [-7.87, 9.09, 20.5], [0.91, 2.39, 20.2], [2.18, 4.6, 20.52], [-0.58, 4.68, 20.33], [-0.79, 7.25, 19.61], [-2.6, 3.43, 19.84]], "largest_force_eV_per_A": 0.044}, "run_times": ["structure search with the learned potential PET-MAD and D3 (208 atoms): 621 s on 16 vCPUs (AMD EPYC).", "r²SCAN+rVV10 relaxation of a slab in our DFT code, 7 runs (80 to 208 atoms): 50 to 1,021 s each on 16 vCPUs (Intel Xeon).", "r²SCAN+rVV10 single point of a slab in our DFT code, 7 runs (80 to 208 atoms): 101 to 1,389 s each on 16 vCPUs (Intel Xeon)."]}